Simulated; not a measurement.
{"formula": "DyErSe2Br2", "space_group": "Pmm2", "property": "refractive index and optical absorption", "method": {"name": "r²SCAN+rVV10 by independent particles, moved to HSE06's gap, without excitons, local fields, phonons or spin–orbit coupling", "program": "our DFT code", "known_error": "We have no test with 4f electrons held in the core, and in our tests on 54 other crystals with direct gaps over 1.2 eV, it missed the refractive index measured below the gap by 3% on average."}, "notes": ["Local fields would lower the index and the absorption most for light polarised perpendicular to its layers. In our tests on four layered semiconductors, that index less the one within the layers was 0.2 to 0.6 too high, so a large birefringence may be half the real one, and a small one many times too small or of the wrong sign. The 4f electrons of Dy and Er are held in the core, so every transition from or to them is missing, and the real crystal can absorb light below these onsets.", "The onsets share the error of HSE06's gap. In our tests on six semiconductors with 4f electrons in the core, HSE06's gap was narrower than the measured one, mostly an edge of absorption, by 0.35 eV on average and by up to 0.6.", "The remaining notes are on the crystal's structure and ground state.", "Dy and Er are calculated as trivalent, with their 4f electrons held in the core, so those moments and levels are left out. Their PAW files are pslibrary's, regenerated with an added f projector that was set by agreement with VASP.", "The gap in r²SCAN+rVV10 is usually too narrow, but the 4f levels that are left out, above all Pr's and Tb's, can really lie inside a wide gap, and make the real one narrower still."], "values": {"refractive_index_at_long_wavelengths": 2.23, "electronic_permittivity": 4.95, "refractive_index_at_589_nm": 2.34, "refractive_index_at_589_nm_by_polarisation": {"along a": 2.33, "along b": 2.47, "along c": 2.22}, "birefringence_at_long_wavelengths": 0.187, "birefringence_at_589_nm": 0.255, "abbe_number": 14, "onset_of_direct_absorption_at_1_per_μm_eV": 3.83, "onset_above_band_gap_eV": 0.68, "onset_of_direct_absorption_at_10_per_μm_eV": 3.93, "direct_absorption_at_589_nm_per_μm": 0, "efficiency_of_an_ideal_solar_cell_0.5_μm_thick_by_direct_absorption_percent": 0.4}, "structure": {"cell": {"a": 4.07, "b": 5.59, "c": 7.925}, "sites": [["Dy", "1a", 0, 0, 0], ["Er", "1d", 0.5, 0.5, 0.2877], ["Se", "1b", 0, 0.5, 0.0394], ["Se", "1c", 0.5, 0, 0.2523], ["Br", "1b", 0, 0.5, 0.5264], ["Br", "1c", 0.5, 0, 0.7576]], "relaxed_in": "r²SCAN+rVV10", "starting_structure": "a calculated one from the Open Quantum Materials Database"}, "ground_state": {"method": "r²SCAN+rVV10", "program": "our DFT code", "energy_above_hull_meV_per_atom": 1, "magnetic_order_without_4f_moments": "none"}, "notes_on_the_results": {"notes": ["Every transition is moved up by 0.50 eV, which makes the least direct gap 3.16 eV, as in HSE06. That is also its band gap.", "The transition across r²SCAN+rVV10's least direct gap, at Γ, is forbidden or nearly so: its Kane energy 2|p|²/m is under 0.01 eV. The first transition at that point whose mean Kane energy is 1 eV or more lies 0.74 eV higher.", "Direct absorption that is under 1 per μm, but can still matter in a thick piece, begins at the least direct gap of 3.16 eV.", "Some polarisation reaches 1 per μm at 3.82 eV, and at 3.94 eV all of them do, a spread of 0.12 eV. By axis, it is first reached at 3.82 eV along a, 3.82 eV along b and 3.94 eV along c.", "Up to 10 eV, the mean ε₂, smoothed by 0.1 eV, has peaks of 7.0 at 4.2 eV and 6.7 at 7.8 eV.", "Sunlight (AM1.5G) offers 1.2 mA/cm² above the band gap of 3.16 eV, of which a film 500 nm thick on a mirror, with no reflection at its front, absorbs 0.2. With only the radiative loss of a perfect absorber with that gap, a film's efficiency would be 0.4%."]}, "run_times": {"this_property": ["Our DFT code, HSE06 single point (6 atoms, 64 k-points): 47 s on 16 vCPUs (Intel Xeon).", "Our DFT code, r²SCAN+rVV10 single point with independent-particle optics (6 atoms, 96 k-points, 48-point k-mesh for the optics, 77 bands, k·p interpolation between the k-points): 44 s on 4 vCPUs (Intel Xeon).", "Our DFT code, r²SCAN+rVV10 single point with independent-particle optics (6 atoms, 96 k-points, 1 k-point for the optics, 24 empty bands): 21 s on 4 vCPUs (Intel Xeon).", "Together these used 17 vCPU-minutes."]}}